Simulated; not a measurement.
{"formula": "Lu2MnS4", "space_group": "Fd-3m", "property": "altermagnetism and spin splitting", "method": {"name": "r²SCAN", "program": "dft", "known_error": "Its classing of a given order agreed with a second analysis for all 137 antiferromagnets in our tests, so it is as sure as the calculated order and structure."}, "notes": ["These values belong to the calculated collinear order, which may well not be the real one, and another order would have others.", "In the calculated order, spins are opposed in half of the Mn–Mn pairs at 4.72 Å. The real crystal's pattern can be another.", "The remaining notes are on the crystal's structure and ground state.", "r²SCAN can choose the wrong magnetic order, or give one to a crystal that really has none."], "caution": "The crystal's structure or ground state is in some doubt; see the notes after the results.", "values": {"is_altermagnet": false, "largest_spin_moment_within_a_sphere_μB": 4.28}, "structure": {"origin_choice": 2, "cell": {"a": 10.899}, "sites": [["Lu", "16c", 0, 0, 0], ["Mn", "8b", 0.375, 0.375, 0.375], ["S", "32e", 0.2453, 0.2453, 0.2453]], "relaxed_in": "r²SCAN", "starting_structure": "a measured one from the Crystallography Open Database"}, "ground_state": {"method": "r²SCAN", "program": "dft", "energy_above_hull_meV_per_atom": 0, "magnetic_order": "antiferromagnetic"}, "notes_on_the_results": {"notes": ["It isn't an altermagnet, since a translation takes one spin's atoms to the other's, which makes the two spins' bands the same at every k-point. None of the orders that were searched is one.", "The remaining notes are on the crystal's structure and ground state.", "Without a U, the gap in r²SCAN of a compound with moments on an open d shell can be several times too narrow."]}}